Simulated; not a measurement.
{"formula": "MnGe2Te2F2", "space_group": "P-4m2", "property": "lattice thermal conductivity", "of": {"temperature_K": 300}, "method": {"name": "harmonic phonons by finite displacements in r²SCAN", "program": "Our DFT code for the forces and phonopy 4.13 for the interpolation, with our own scripts for the force constants and sums", "known_error": "In our tests of r²SCAN, 11 of 136 crystals with a measured structure had an imaginary mode, and in 7 crystals whose lowest mode was at 20i to 73i cm⁻¹, VASP's lay within 9 cm⁻¹ of it."}, "notes": ["The values leave out spin–orbit coupling.", "The remaining notes are on the crystal's structure and ground state.", "r²SCAN can choose the wrong magnetic order, or give one to a crystal that really has none."], "caution": "Some of these results are doubtful; see the notes after them.", "structure": {"cell": {"a": 3.936, "c": 9.434}, "sites": [["Mn", "1a", 0, 0, 0], ["Ge", "2g", 0, 0.5, 0.3561], ["Te", "2g", 0, 0.5, 0.8032], ["F", "1c", 0.5, 0.5, 0.5], ["F", "1d", 0, 0, 0.5]], "relaxed_in": "r²SCAN", "starting_structure": "a calculated one from the Open Quantum Materials Database"}, "values": {"conductivity_W_per_m_K": null}, "ground_state": {"method": "r²SCAN", "program": "our DFT code", "energy_above_hull_meV_per_atom": 435, "magnetic_order": "antiferromagnetic"}, "notes_on_the_results": {"notes": ["No conductivity was calculated, since the Boltzmann equation needs every phonon to be real.", "There are imaginary modes at 6 of the 6 wavevectors that were calculated. The lowest calculated mode is 164i cm⁻¹ at Γ. It has 59% of its kinetic energy on Ge and 33% on F, and moves the atoms mostly perpendicular to c. F moves furthest. So the crystal would distort at 0 K, unless zero-point motion prevents it. Heat can make such a structure stable, which harmonic phonons can't show.", "The remaining notes are on the crystal's structure and ground state.", "Without a U, the gap in r²SCAN of a compound with moments on an open d shell can be several times too narrow."]}, "run_times": {"this_property": ["Our DFT code, r²SCAN single point, 36 runs (spin-polarised): from 19 s (14 atoms, 256 k-points) to 2.8 min (28 atoms, 128 k-points) on 16 vCPUs (AMD EPYC), summing to 48 min.", "Our DFT code, PBEsol+U single point, 5 runs (14 atoms, spin-polarised): from 8 s (25 k-points, light settings) to 29 s (200 k-points) on 4 vCPUs (AMD EPYC), summing to 74 s.", "Our DFT code, PBEsol+U search for the lowest filling of the orbitals, 2 runs (14 atoms, 9 k-points, spin-polarised, light settings): 7 s each on 4 vCPUs (AMD EPYC).", "Our DFT code, PBEsol+U relaxation (14 atoms, 64 k-points, spin-polarised, 7 steps): 30 s on 4 vCPUs (AMD EPYC).", "Our DFT code, PBEsol+U relaxation (14 atoms, 147 k-points, spin-polarised, 2 steps): 9 s on 16 vCPUs (AMD EPYC).", "Our DFT code, PBEsol+U single point with band energies (14 atoms, 147 k-points, bands at 60 k-points, spin-polarised): 20 s on 16 vCPUs (AMD EPYC).", "Our DFT code, PBEsol+U single point with band energies (14 atoms, 147 k-points, bands at 18 k-points, spin-polarised): 27 s on 4 vCPUs (AMD EPYC).", "Our DFT code, PBEsol+U DFPT permittivity and Born charges with their ground state (14 atoms, 72 k-points, further k-points of its own for the field's response, spin-polarised): 53 s on 16 vCPUs (AMD EPYC).", "phonopy, phonon spectrum and thermal properties from given force constants (7 atoms): 2 s on 4 vCPUs (Intel Xeon).", "phonopy, phonon density of states from given force constants (7 atoms): 1 s on 4 vCPUs (Intel Xeon).", "Together these used 13 vCPU-hours."]}}